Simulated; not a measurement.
{"material": "amorphous Hf₀.₇Si₀.₃O₂ on monolayer MoSe₂", "family": "amorphous insulators on monolayer channels", "design": {"channel": "MoSe2", "host": "Hf", "guest": "Si", "share": 0.3, "nitrogen": 0}, "what": "one periodic stack of amorphous Hf₀.₇Si₀.₃O₂ and monolayer MoSe₂, with two interfaces", "formula": "Hf28Mo12H8O84Se24Si12", "method": "A stack is periodic, with one perfect trigonal prismatic sheet of 12 formula units between the two faces of a film of the insulator. The film was melted and quenched alone by the learned potential PET-MAD, with every mass set to 25 u, and four hydrogens on each face, which extra anions balance (two H₂O in an oxide). Restraints kept it within 21 Å, the anions apart, and each hydrogen on an anion near its face. That potential, with D3's dispersion, laid the sheet on the film and set the stack's height. Then r²SCAN+rVV10 relaxed its atoms for up to about eight steps at Γ, and r²SCAN at one other k-point lined up the sheet and the film's middle by the potentials at their atoms. The insulator's edges are medians over 6 cells of the glass alone, which PET-MAD quenched and r²SCAN relaxed. They are from PBE0 with 1/ε∞ of exact exchange, in one snapshot of PET-MAD's zero-point and 300 K vibrations. The sheet is cut from the 2H crystal, as r²SCAN+rVV10 relaxes that. Its edges are the free sheet's in HSE06, each moved as spin–orbit coupling moves r²SCAN's. The code is our DFT code, but for the crystal, the spin–orbit shifts and the glass's ε∞, which are VASP's.", "check_against_measurements": {"summary": "This method failed its check, against 20 barriers for holes by photoemission on MoS₂ and WS₂ of one or more layers. A change of insulator was 1.31 eV off (root mean square), where 0.5 was allowed and predicting no change gives 1.28. The values were 1.0 eV off, and the worst, one each of TiO₂ and ZnO, 2.5 eV. Three changes of channel on silica were 0.95 eV off, against 0.57. Six conduction edges by internal photoemission were from 0.4 eV too low to 1.4 eV too high. These figures are from before hydrogen was tethered to the anions in the melt. The channel's gap, which the barrier for electrons subtracts, is unchecked, as are the density, the permittivity and the bonds.", "properties": {}}, "caveats": ["The barriers rest on the dipoles of the film's faces, which the potential and the assumed amount of hydrogen set, and the standard errors leave that out. The potential feels no long-range field, and nothing keeps a film unpolarised. So a stack's barriers are for the film's middle, between faces whose own can differ by 2 eV. An insulator that is grown on a sheet may meet it quite differently, and its screening of the sheet's gap isn't included.", "A stack has a gap if r²SCAN gives it over 0.3 eV at its one k-point. The others are averaged in, and the mean is unsound if they are the majority.", "By our own rule, a cell is partly crystallised if its cations' strongest Bragg peak is over half a perfect crystal's. Glassy ones have 0.15 to 0.4 of it, and some lie between.", "The hybrid's gaps of these glasses can miss those of real films by about 2 eV either way. Silica's is 9.9 eV against a measured 8.9 (Afanas'ev and Stesmans, 2000).", "The quick quench leaves defects in some films, such as molecules of water, or silicon with under four anions."], "this_stack": {"electron_barrier_ev": 2.27, "hole_barrier_ev": 2.831, "r2scan_gap_at_one_k_point_ev": 2.008}, "mean_of_all_stacks": {"electron_barrier_ev": 1.999, "hole_barrier_ev": 3.102, "percent_with_a_gap": 100.0}, "partly_crystallised": false, "strongest_bragg_peak_of_the_cations": 0.311, "closest_pair_across_without_hydrogen": {"atoms": "Se–O", "angstrom": 3.25}, "hydrogens_on_no_anion": 0, "oxygens_with_two_or_more_hydrogens": 0, "silicons_with_under_four_anions": 0, "quench_ps": 14.7, "structure_from_learned_potential": {"lattice_angstrom": [[11.46, 0.0, 0.0], [-5.73, 9.924, 0.0], [0.0, 0.0, 27.305]], "sites_fractional": [["Mo", 0.1686, 0.6591, 0.0545], ["Se", 0.8358, 0.3263, 0.9938], ["Se", 0.8358, 0.3267, 0.1147], ["Mo", 0.3365, 0.994, 0.0543], ["Se", 0.0023, 0.6588, 0.9935], ["Se", 0.002, 0.66, 0.1147], ["Mo", 0.1694, 0.1604, 0.0543], ["Se", 0.8352, 0.8264, 0.9934], ["Se", 0.8363, 0.8264, 0.1145], ["Mo", 0.3365, 0.4935, 0.0546], ["Se", 0.0026, 0.16, 0.9937], ["Se", 0.0025, 0.1598, 0.1148], ["Mo", 0.5048, 0.8268, 0.0551], ["Se", 0.1697, 0.4933, 0.994], ["Se", 0.169, 0.4932, 0.1149], ["Mo", 0.5028, 0.3266, 0.0544], ["Se", 0.1695, 0.9943, 0.9937], ["Se", 0.1681, 0.9919, 0.1138], ["Mo", 0.6691, 0.6592, 0.0543], ["Se", 0.3364, 0.3272, 0.9938], ["Se", 0.336, 0.3263, 0.115], ["Mo", 0.8359, 0.9934, 0.0543], ["Se", 0.503, 0.66, 0.994], ["Se", 0.5032, 0.6594, 0.1153], ["Mo", 0.6692, 0.1597, 0.0544], ["Se", 0.3384, 0.826, 0.9953], ["Se", 0.3358, 0.8268, 0.1151], ["Mo", 0.8354, 0.4929, 0.0542], ["Se", 0.5027, 0.16, 0.9937], ["Se", 0.5024, 0.1598, 0.115], ["Mo", 0.0019, 0.8258, 0.0536], ["Se", 0.6692, 0.4929, 0.9936], ["Se", 0.6693, 0.493, 0.1149], ["Mo", 0.0026, 0.3265, 0.0543], ["Se", 0.6695, 0.993, 0.9939], ["Se", 0.6704, 0.9942, 0.1152], ["Si", 0.2656, 0.091, 0.6935], ["O", 0.4301, 0.3263, 0.8113], ["Hf", 0.201, 0.5625, 0.5209], ["O", 0.5547, 0.5341, 0.6009], ["O", 0.2503, 0.7077, 0.8372], ["O", 0.7936, 0.8165, 0.7456], ["O", 0.8019, 0.5772, 0.7694], ["O", 0.9902, 0.1597, 0.6258], ["O", 0.8467, 0.2607, 0.6636], ["O", 0.4108, 0.0013, 0.6026], ["Si", 0.2501, 0.2204, 0.3685], ["Hf", 0.9938, 0.3611, 0.729], ["Hf", 0.9942, 0.4174, 0.6157], ["O", 0.3284, 0.317, 0.5782], ["Hf", 0.8494, 0.546, 0.6985], ["O", 0.5516, 0.1774, 0.7603], ["Hf", 0.4681, 0.4714, 0.5369], ["Hf", 0.0272, 0.8876, 0.4431], ["Si", 0.3172, 0.8448, 0.5976], ["Hf", 0.3336, 0.3875, 0.7577], ["O", 0.5557, 0.1836, 0.4434], ["Hf", 0.8738, 0.7686, 0.8027], ["Hf", 0.5213, 0.8236, 0.5224], ["O", 0.7801, 0.4121, 0.4802], ["O", 0.8696, 0.1832, 0.4555], ["O", 0.3139, 0.0794, 0.5334], ["O", 0.6103, 0.2562, 0.6121], ["O", 0.5518, 0.7097, 0.6922], ["Hf", 0.4548, 0.9702, 0.7557], ["O", 0.6438, 0.399, 0.3642], ["Si", 0.8573, 0.1145, 0.6592], ["Hf", 0.595, 0.729, 0.7717], ["Hf", 0.4024, 0.1754, 0.5938], ["Hf", 0.5586, 0.5365, 0.6718], ["O", 0.2141, 0.0179, 0.4437], ["O", 0.5331, 0.6027, 0.391], ["O", 0.786, 0.7306, 0.4253], ["O", 0.9434, 0.8321, 0.6073], ["O", 0.5842, 0.55, 0.285], ["O", 0.3979, 0.7621, 0.3162], ["Hf", 0.9713, 0.701, 0.5734], ["O", 0.4007, 0.6038, 0.5241], ["O", 0.5425, 0.5237, 0.7532], ["Si", 0.7504, 0.1056, 0.5587], ["Hf", 0.3886, 0.1745, 0.4725], ["O", 0.0409, 0.7571, 0.8248], ["Hf", 0.5743, 0.8657, 0.6511], ["O", 0.1602, 0.2399, 0.4096], ["Hf", 0.5072, 0.4587, 0.3454], ["Hf", 0.1745, 0.7531, 0.6885], ["O", 0.1511, 0.4174, 0.5792], ["O", 0.4293, 0.1749, 0.676], ["O", 0.2315, 0.8554, 0.2967], ["O", 0.068, 0.9994, 0.7031], ["O", 0.9795, 0.7746, 0.5045], ["O", 0.3931, 0.2424, 0.3932], ["O", 0.3431, 0.3312, 0.4793], ["O", 0.785, 0.5773, 0.5445], ["O", 0.1473, 0.6433, 0.4668], ["Hf", 0.5207, 0.1547, 0.3689], ["Hf", 0.63, 0.3895, 0.779], ["O", 0.1662, 0.0763, 0.3412], ["O", 0.5991, 0.7925, 0.4617], ["Hf", 0.7992, 0.2913, 0.4271], ["O", 0.2593, 0.1793, 0.7423], ["Si", 0.2502, 0.6321, 0.7863], ["O", 0.5824, 0.8051, 0.5854], ["Si", 0.9281, 0.1003, 0.485], ["O", 0.0005, 0.7461, 0.7042], ["O", 0.1597, 0.7929, 0.6138], ["Hf", 0.8946, 0.8486, 0.6743], ["Hf", 0.2604, 0.0375, 0.2875], ["Si", 0.3033, 0.8159, 0.3403], ["O", 0.7209, 0.0619, 0.6164], ["O", 0.6115, 0.5656, 0.4784], ["O", 0.2265, 0.1282, 0.6388], ["O", 0.6846, 0.388, 0.8463], ["O", 0.1127, 0.3888, 0.672], ["O", 0.1799, 0.4348, 0.4686], ["O", 0.7844, 0.9457, 0.6685], ["O", 0.7608, 0.6495, 0.6705], ["O", 0.3553, 0.7787, 0.6451], ["O", 0.3981, 0.9548, 0.3706], ["O", 0.9266, 0.9812, 0.4537], ["Si", 0.0732, 0.6173, 0.4145], ["Si", 0.1876, 0.807, 0.8448], ["O", 0.5496, 0.8777, 0.7799], ["O", 0.2931, 0.7538, 0.7449], ["O", 0.3281, 0.7792, 0.5456], ["O", 0.313, 0.3465, 0.3306], ["O", 0.6105, 0.0279, 0.5287], ["O", 0.1311, 0.3049, 0.7708], ["O", 0.3089, 0.9498, 0.8152], ["Hf", 0.0466, 0.1009, 0.7578], ["O", 0.4445, 0.1657, 0.3023], ["O", 0.2723, 0.9529, 0.711], ["O", 0.8427, 0.049, 0.5356], ["O", 0.3607, 0.5803, 0.7841], ["O", 0.9155, 0.1472, 0.7211], ["O", 0.5648, 0.016, 0.6935], ["Si", 0.1929, 0.3042, 0.4645], ["O", 0.7101, 0.2021, 0.3663], ["O", 0.9615, 0.4599, 0.404], ["O", 0.9915, 0.9742, 0.8107], ["Hf", 0.8119, 0.6009, 0.4711], ["O", 0.8504, 0.4933, 0.6191], ["O", 0.1959, 0.8492, 0.9017], ["O", 0.1843, 0.6947, 0.3722], ["O", 0.2042, 0.0644, 0.2232], ["Hf", 0.6298, 0.2228, 0.6849], ["O", 0.6346, 0.4068, 0.6973], ["O", 0.0466, 0.5637, 0.5616], ["O", 0.5334, 0.3205, 0.5335], ["O", 0.9799, 0.6917, 0.418], ["O", 0.8316, 0.2743, 0.5605], ["O", 0.8057, 0.3627, 0.7357], ["O", 0.3486, 0.4003, 0.6836], ["O", 0.6954, 0.7188, 0.8297], ["O", 0.0842, 0.1939, 0.5019], ["O", 0.0996, 0.5174, 0.7742], ["Hf", 0.7251, 0.38, 0.5579], ["Hf", 0.1903, 0.2944, 0.6275], ["Si", 0.6281, 0.6821, 0.4372], ["O", 0.0322, 0.5454, 0.6809], ["H", 0.5611, 0.5924, 0.2596], ["H", 0.4768, 0.7828, 0.3349], ["H", 0.7222, 0.4293, 0.3438], ["H", 0.2234, 0.1412, 0.2036], ["H", 0.4505, 0.3634, 0.844], ["H", 0.2917, 0.0243, 0.8154], ["H", 0.2722, 0.8598, 0.9203], ["H", 0.7737, 0.4311, 0.8599]]}, "structure_after_r2scan": {"lattice_angstrom": [[11.46, 0.0, 0.0], [-5.73, 9.924, 0.0], [0.0, 0.0, 27.305]], "sites_fractional": [["Mo", 0.186, 0.6657, 0.0615], ["Se", 0.8532, 0.3327, 0.0007], ["Se", 0.8533, 0.3325, 0.1224], ["Mo", 0.3529, 1.0, 0.0616], ["Se", 0.0191, 0.6652, 0.0007], ["Se", 0.0199, 0.6662, 0.1224], ["Mo", 0.1863, 0.1656, 0.0617], ["Se", 0.8532, 0.8327, 0.0005], ["Se", 0.8533, 0.8325, 0.1222], ["Mo", 0.3533, 0.5, 0.0616], ["Se", 0.0202, 0.1661, 0.0008], ["Se", 0.0198, 0.1659, 0.1225], ["Mo", 0.5206, 0.8329, 0.0616], ["Se", 0.1866, 0.4994, 0.0007], ["Se", 0.1865, 0.4996, 0.1224], ["Mo", 0.5202, 0.3327, 0.0617], ["Se", 0.1864, 0.0001, 0.0007], ["Se", 0.1855, 0.9982, 0.1225], ["Mo", 0.6864, 0.666, 0.0614], ["Se", 0.3533, 0.3328, 0.0009], ["Se", 0.3533, 0.3331, 0.1223], ["Mo", 0.8533, 0.9994, 0.0615], ["Se", 0.52, 0.6661, 0.0006], ["Se", 0.5203, 0.6664, 0.1225], ["Mo", 0.6864, 0.1659, 0.0616], ["Se", 0.3537, 0.833, 0.0012], ["Se", 0.3532, 0.8329, 0.1224], ["Mo", 0.8532, 0.4993, 0.0617], ["Se", 0.5198, 0.1663, 0.0007], ["Se", 0.5198, 0.166, 0.1225], ["Mo", 0.0199, 0.8325, 0.0613], ["Se", 0.6867, 0.4992, 0.0007], ["Se", 0.6867, 0.4997, 0.1224], ["Mo", 0.0201, 0.3328, 0.0616], ["Se", 0.6869, 0.9996, 0.0006], ["Se", 0.6868, 0.9994, 0.1224], ["Si", 0.2503, 0.0834, 0.6905], ["O", 0.4165, 0.3191, 0.8078], ["Hf", 0.191, 0.5588, 0.5178], ["O", 0.5489, 0.541, 0.5972], ["O", 0.2389, 0.7004, 0.8335], ["O", 0.7813, 0.8063, 0.7409], ["O", 0.7895, 0.5692, 0.7658], ["O", 0.9773, 0.1627, 0.6216], ["O", 0.8335, 0.2551, 0.6607], ["O", 0.3976, 0.9952, 0.5983], ["Si", 0.2556, 0.2396, 0.3695], ["Hf", 0.9808, 0.3541, 0.7258], ["Hf", 0.982, 0.4053, 0.6118], ["O", 0.3286, 0.3214, 0.579], ["Hf", 0.8356, 0.5375, 0.6954], ["O", 0.5369, 0.169, 0.7569], ["Hf", 0.4643, 0.4692, 0.5334], ["Hf", 0.0057, 0.8624, 0.4402], ["Si", 0.3032, 0.8385, 0.594], ["Hf", 0.3197, 0.3815, 0.755], ["O", 0.5036, 0.1465, 0.4513], ["Hf", 0.8631, 0.762, 0.7986], ["Hf", 0.5084, 0.8156, 0.5177], ["O", 0.8036, 0.3996, 0.4737], ["O", 0.8714, 0.162, 0.4551], ["O", 0.2794, 0.071, 0.5353], ["O", 0.5981, 0.2491, 0.6092], ["O", 0.5411, 0.7028, 0.6883], ["Hf", 0.4407, 0.9609, 0.7528], ["O", 0.6719, 0.4425, 0.3898], ["Si", 0.8442, 0.1083, 0.6561], ["Hf", 0.584, 0.721, 0.7676], ["Hf", 0.3875, 0.17, 0.592], ["Hf", 0.5452, 0.5288, 0.668], ["O", 0.1905, 0.0032, 0.4388], ["O", 0.5358, 0.6056, 0.3849], ["O", 0.7839, 0.7227, 0.4208], ["O", 0.9243, 0.8134, 0.6024], ["O", 0.6062, 0.5449, 0.2847], ["O", 0.4235, 0.7961, 0.3183], ["Hf", 0.948, 0.6784, 0.5687], ["O", 0.3864, 0.5942, 0.5181], ["O", 0.5292, 0.5162, 0.7497], ["Si", 0.7377, 0.0928, 0.5566], ["Hf", 0.3471, 0.1572, 0.4728], ["O", 0.0314, 0.7547, 0.8238], ["Hf", 0.5602, 0.8579, 0.6476], ["O", 0.1487, 0.2382, 0.4091], ["Hf", 0.5162, 0.4514, 0.3427], ["Hf", 0.1591, 0.7453, 0.6842], ["O", 0.1449, 0.414, 0.5767], ["O", 0.4145, 0.167, 0.6725], ["O", 0.2673, 0.8951, 0.287], ["O", 0.0525, 0.9913, 0.6993], ["O", 0.9635, 0.7458, 0.4992], ["O", 0.3932, 0.2628, 0.3995], ["O", 0.3203, 0.3335, 0.4812], ["O", 0.7653, 0.5507, 0.5349], ["O", 0.1692, 0.6552, 0.4602], ["Hf", 0.5491, 0.1964, 0.383], ["Hf", 0.6175, 0.3813, 0.7758], ["O", 0.1966, 0.1041, 0.3367], ["O", 0.5962, 0.7859, 0.4594], ["Hf", 0.8841, 0.3239, 0.4267], ["O", 0.2446, 0.1726, 0.7388], ["Si", 0.2369, 0.6263, 0.7822], ["O", 0.567, 0.7992, 0.5815], ["Si", 0.9179, 0.0762, 0.4882], ["O", 0.9859, 0.7382, 0.7014], ["O", 0.144, 0.7821, 0.6096], ["Hf", 0.8813, 0.8386, 0.6694], ["Hf", 0.3276, 0.0913, 0.2933], ["Si", 0.3276, 0.8562, 0.3339], ["O", 0.7044, 0.0549, 0.6147], ["O", 0.6024, 0.557, 0.4727], ["O", 0.2111, 0.1228, 0.6361], ["O", 0.671, 0.3749, 0.8423], ["O", 0.1015, 0.3835, 0.6694], ["O", 0.1209, 0.4033, 0.4699], ["O", 0.7746, 0.9392, 0.6639], ["O", 0.7471, 0.6391, 0.6673], ["O", 0.3429, 0.7736, 0.6415], ["O", 0.4204, 0.0123, 0.3558], ["O", 0.9092, 0.9536, 0.4584], ["Si", 0.0993, 0.6396, 0.4074], ["Si", 0.178, 0.8005, 0.8434], ["O", 0.5362, 0.8686, 0.7757], ["O", 0.279, 0.7476, 0.7409], ["O", 0.3171, 0.7726, 0.5427], ["O", 0.3197, 0.3706, 0.3342], ["O", 0.6009, 0.0194, 0.5252], ["O", 0.1165, 0.2979, 0.767], ["O", 0.2986, 0.9426, 0.8131], ["Hf", 0.0325, 0.0936, 0.7541], ["O", 0.4984, 0.2587, 0.3173], ["O", 0.2562, 0.9448, 0.707], ["O", 0.8295, 0.0308, 0.5378], ["O", 0.3463, 0.5734, 0.7795], ["O", 0.9001, 0.139, 0.7174], ["O", 0.5483, 0.0066, 0.6903], ["Si", 0.1681, 0.2928, 0.4657], ["O", 0.7386, 0.2407, 0.3805], ["O", 0.0213, 0.484, 0.3896], ["O", 0.9764, 0.9677, 0.8067], ["Hf", 0.7924, 0.5708, 0.4605], ["O", 0.8366, 0.4831, 0.6124], ["O", 0.1908, 0.8392, 0.9008], ["O", 0.2101, 0.7518, 0.3707], ["O", 0.3003, 0.1394, 0.2284], ["Hf", 0.6151, 0.2133, 0.6818], ["O", 0.6208, 0.3982, 0.6942], ["O", 0.0377, 0.5554, 0.5573], ["O", 0.5186, 0.3115, 0.5301], ["O", 0.9743, 0.6739, 0.4123], ["O", 0.8217, 0.2609, 0.5576], ["O", 0.791, 0.3547, 0.7326], ["O", 0.3364, 0.3947, 0.6809], ["O", 0.6856, 0.713, 0.8255], ["O", 0.0755, 0.1715, 0.5031], ["O", 0.0858, 0.5119, 0.7701], ["Hf", 0.709, 0.3599, 0.5528], ["Hf", 0.1818, 0.2917, 0.6251], ["Si", 0.6253, 0.6779, 0.4325], ["O", 0.0166, 0.5372, 0.6764], ["H", 0.6308, 0.6068, 0.2582], ["H", 0.4385, 0.7391, 0.3403], ["H", 0.7469, 0.4662, 0.3676], ["H", 0.3058, 0.2157, 0.2118], ["H", 0.4309, 0.346, 0.8417], ["H", 0.2872, 0.0207, 0.8156], ["H", 0.2655, 0.8444, 0.919], ["H", 0.7502, 0.4109, 0.8622]]}, "definitions": "The barrier for holes is the channel's valence edge less the insulator's, and that for electrons is the insulator's conduction edge less the channel's. By our own rule, the glass's valence edge passes over one filled level for every 20 anions, which in oxides usually puts it 0.2 to 0.7 eV under the highest, and with nitrogen can put it further. Its conduction edge passes over up to as many empty levels that are spread over fewer than ten atoms.", "run_times": ["r²SCAN and HSE06 on the channel in our DFT code, 2 runs (3 to 12 atoms): 10 to 58 s each on 16 vCPUs (AMD EPYC).", "melt, quench and vibrations of the glass with PET-MAD, 6 runs (102 atoms): 1,969 to 2,621 s each on 4 vCPUs (AMD EPYC).", "r²SCAN relaxation of the glass in our DFT code, 6 runs (102 atoms): 174 to 953 s each on 16 vCPUs (AMD EPYC, Intel Xeon).", "levels of the glass in our DFT code, once with HSE06 and twice with dielectric-dependent PBE0, 6 runs (102 atoms): 341 to 704 s each on 16 vCPUs (AMD EPYC, Intel Xeon).", "melt and quench of the film with PET-MAD, 16 runs (132 atoms): 1,466 to 2,608 s each on 4 vCPUs (AMD EPYC).", "relaxation of the sheet on the film with PET-MAD and D3, 16 runs (168 atoms): 446 to 769 s each on 4 vCPUs (AMD EPYC).", "r²SCAN+rVV10 relaxation of the stack in our DFT code, 16 runs (168 atoms): 84 to 420 s each on 16 vCPUs (AMD EPYC, Intel Xeon)."]}